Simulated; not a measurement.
{"formula": "V2Cr4Ge3C3", "space_group": "C2/c", "property": "magnetic ground state among collinear orders", "method": {"name": "r²SCAN", "program": "dft", "known_error": "On metals of V to Ni other than oxides and halides in our tests, it told rightly whether a magnet has a net moment or is an antiferromagnet in 82 of 96, made strong magnets' net moments 14% too large on average, and gave moments to 13 of 22 that have no magnetic order. Its competing phases and elements may have used any of our builds. Put on one zero, their energies agreed within 0.13 meV per atom in nine of ten, but about one magnetic run in fifty ended in another state."}, "notes": ["The moments are spins alone, and a site's is that within a sphere whose radius is about 0.4 of its atom's shortest bond.", "A label such as Cr1 counts that element's sites, in the structure's order.", "r²SCAN puts the magnetic metals Cr, Fe and Co too low in energy beside many of their compounds, so one that has been made can seem unstable, most of all where that element is among its competing phases.", "Plain r²SCAN's moments in the antiferromagnetic metals that we tested were about right where the measured ones are large, but 1 to 2 μB too high where those are about 2 μB or less. Plain r²SCAN also gives moments, small or large, to many metals that have no magnetic order."], "caution": "Some of these results are doubtful; see the notes after them.", "structure": {"cell": {"a": 8.931, "b": 5.167, "c": 12.318, "beta": 104.05}, "sites": [["V", "8f", 0.0527, 0.0837, 0.9081], ["Cr", "8f", 0.1123, 0.4167, 0.0873], ["Cr", "8f", 0.2207, 0.4163, 0.4129], ["Ge", "4e", 0, 0.5715, 0.25], ["Ge", "8f", 0.1727, 0.0893, 0.25], ["C", "4c", 0.25, 0.25, 0], ["C", "8f", 0.0826, 0.2476, 0.5]], "relaxed_in": "r²SCAN", "starting_structure": "a calculated one from the Open Quantum Materials Database"}, "values": {"magnetic_order": "antiferromagnetic", "kind_of_order_is_decided_in_this_method": false, "net_moment_μB_per_formula_unit": 0.0, "site_moments_μB": {"V": [0.13, -0.13], "Cr1": [1.5, -1.5], "Cr2": [1.48, -1.48], "Ge1": [0.05, -0.05], "Ge2": [0.04, -0.04]}, "list_of_orders": [{"order": "spins opposed in half of the Cr2–Cr2 pairs at 2.80 Å, half of the Cr1–Cr2 pairs at 2.80 Å and half of the Cr1–Cr1 pairs at 2.80 Å (1.6 to 1.9 μB on Cr)", "energy_meV_per_magnetic_atom": -5.2}, {"order": "parallel spins on Cr1 and Cr2 with V opposed (2.0 μB on Cr)", "energy_meV_per_magnetic_atom": 0}, {"order": "spins opposed in none of the Cr2–Cr2 pairs at 2.80 Å, all of the Cr1–Cr2 pairs at 2.80 Å and none of the Cr1–Cr1 pairs at 2.80 Å (1.8 μB on Cr)", "energy_meV_per_magnetic_atom": 1.8}, {"order": "spins opposed in all of the Cr2–Cr2 pairs at 2.80 Å, all of the Cr1–Cr2 pairs at 2.80 Å and none of the Cr1–Cr1 pairs at 2.80 Å (1.8 μB on Cr)", "energy_meV_per_magnetic_atom": 2.0}, {"order": "the ground state's order (spins opposed in all of the Cr2–Cr2 pairs at 2.80 Å, all of the Cr1–Cr2 pairs at 2.80 Å and all of the Cr1–Cr1 pairs at 2.80 Å)", "energy_meV_per_magnetic_atom": 8.3}]}, "ground_state": {"method": "r²SCAN", "program": "dft", "energy_above_hull_meV_per_atom": 29}, "notes_on_the_results": {"notes": ["By their coarse meshes of k-points, the list's energies can be several meV off.", "The magnetic order is undecided, since the lowest states are too close to rank with confidence. One of them has a net moment of 3.8 μB per formula unit, and the values are for another. Spins are opposed in all of the Cr2–Cr2 pairs at 2.70 Å and in all of the Cr1–Cr1 pairs at 2.70 Å. The spins form (001) layers 2.1 to 3.9 Å apart, two up and two down.", "No state is clearly lower than this one, of those found from 61 collinear starts. The list's distances and energies, per Cr, are from rougher runs with fewer k-points, on the structure relaxed from parallel spins. With the two compared states relaxed and with the full k-points, this state lies 22 meV per Cr below the state whose large Cr spins are parallel. The order that is lowest in the list ends 1.8 meV per Cr above this one. The list leaves out further states, from +6.7 up.", "This order ends lower than in the list, after a relaxation that strains the crystal by up to 3.1% and shifts atoms by up to 0.05 Å."]}}